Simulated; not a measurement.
{"formula": "VFeAl12", "space_group": "Amm2", "property": "electric field gradients and quadrupole couplings", "method": {"name": "r²SCAN", "program": "dft", "known_error": "In our tests on 74 crystals, none a known magnet or with a U, 83 quadrupole couplings lay typically 10% from the measured ones, but small ones can be far off, and in four salts with nearly degenerate d orbitals Fe's Mössbauer splittings were mostly 1.6 to 3 times too large."}, "notes": ["The gradients are for atoms at rest. Vzz is the tensor's principal value of largest size. A coupling is the size of eQVzz/h, for the isotope's tabulated quadrupole moment Q (Stone, IAEA, INDC(NDS)-0833, 2021). A site's number counts its element's sites in the structure's order.", "The gradients are those of the magnetic state, whose order, uneven filling of the orbitals or slight distortion can give a site a gradient or an asymmetry that the structure's symmetry forbids. Where it makes a site's atoms differ, the largest is given. An NQR line leaves out the hyperfine field of that order, which would split it.", "The remaining notes are on the crystal's structure and ground state.", "r²SCAN puts the magnetic metals Cr, Fe and Co too low in energy beside many of their compounds, so one that has been made can seem unstable, most of all where that element is among its competing phases."], "caution": "Some of these results are doubtful; see the notes after them.", "values": {"sites": {"V": {"Vzz_1e21_V_per_m2": -0.47, "asymmetry": 0.87, "isotope": "51V", "quadrupole_coupling_size_MHz": 0.588, "highest_NQR_line_MHz": 0.116}, "Fe": {"Vzz_1e21_V_per_m2": -3.22, "asymmetry": 0.24}, "Al1": {"Vzz_1e21_V_per_m2": -3.33, "asymmetry": 0.05, "Vzz_axis": "towards a neighbouring V", "isotope": "27Al", "quadrupole_coupling_size_MHz": 11.8, "highest_NQR_line_MHz": 3.54}, "Al2": {"Vzz_1e21_V_per_m2": -3.08, "asymmetry": 0.46, "Vzz_axis": "along its bonds to Al and Fe", "isotope": "27Al", "quadrupole_coupling_size_MHz": 10.9, "highest_NQR_line_MHz": 3.15}, "Al3": {"Vzz_1e21_V_per_m2": -4.66, "asymmetry": 0.19, "Vzz_axis": "at 15° to its shortest bond (to V)", "isotope": "27Al", "quadrupole_coupling_size_MHz": 16.5, "highest_NQR_line_MHz": 4.92}, "Al4": {"Vzz_1e21_V_per_m2": -2.83, "asymmetry": 0.08, "Vzz_axis": "at 15° to its shortest bond (to Fe)", "isotope": "27Al", "quadrupole_coupling_size_MHz": 10.0, "highest_NQR_line_MHz": 3.01}, "Al5": {"Vzz_1e21_V_per_m2": 2.93, "asymmetry": 0.74, "Vzz_axis": "at 87° to its shortest bond (to Fe)", "isotope": "27Al", "quadrupole_coupling_size_MHz": 10.4, "highest_NQR_line_MHz": 2.86}}}, "structure": {"cell": {"a": 8.859, "b": 7.549, "c": 6.461}, "sites": [["V", "2a", 0, 0, 0], ["Fe", "2b", 0.5, 0, 0.0814], ["Al", "4c", 0.1517, 0, 0.6736], ["Al", "4c", 0.3512, 0, 0.3917], ["Al", "4d", 0, 0.1877, 0.3246], ["Al", "4e", 0.5, 0.1821, 0.7496], ["Al", "8f", 0.2566, 0.1731, 0.033]], "relaxed_in": "r²SCAN", "starting_structure": "a guess, made by putting other elements into another crystal's structure, and relaxing or resizing it with learned potentials"}, "ground_state": {"method": "r²SCAN", "program": "dft", "energy_above_hull_meV_per_atom": 67, "magnetic_order": "antiferromagnetic"}, "notes_on_the_results": {"notes": ["By Löwdin's projections, Al1's p orbital along the axis of Vzz holds 0.79 electrons, and the two across it 0.64 each on average; Al2's p orbital along the axis of Vzz holds 0.80 electrons, and the two across it 0.67 each on average; Al3's p orbital along the axis of Vzz holds 0.84 electrons, and the two across it 0.60 each on average. These counts move charge from anions to cations, so they compare only between sites with like neighbours, and to about 0.03 electron. In our tests such counts followed large changes of a gradient, but not always those of about 10%.", "At V and Fe, a coarser mesh of k-points may change the gradient by up to a quarter, or by 0.04 × 10²¹ V/m² where it is small.", "Where the asymmetry is near 1, Vzz's sign and axis say little.", "The remaining notes are on the crystal's structure and ground state.", "DFT often gives a metal weak moments that the real one lacks, so this one's may not be real."]}, "run_times": {"this_property": ["r²SCAN single point with electric field gradients, 2 runs (28 atoms, spin-polarised): 44 s (120 k-points) and 80 s (240 k-points) on 16 vCPUs (AMD EPYC).", "r²SCAN single point (28 atoms, 240 k-points, spin-polarised): 82 s on 16 vCPUs (AMD EPYC).", "Together these used 55 vCPU-minutes."]}}